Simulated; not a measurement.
{"material": "Os(0001) on ZrO₂(101) (tetragonal zirconia structure)", "family": "metal films on oxides and halides", "design": {"metal": "Os(0001)", "substrate": "t-ZrO2(101)"}, "interface": "Os(0001) on ZrO₂(101) (tetragonal zirconia structure)", "metal_structure": "hcp", "model": "A clean film on a clean face, at 0 K. It is strained to a common cell with at least six of its atoms to a layer, and never to a smaller one or a multiple of that, even where the two lattices match, so it usually meets the face at many different sites. The work of adhesion is the work to part them, or twice the metal's surface energy if that is less. The contact angle follows from it by the Young–Dupré equation.", "method": "r²SCAN+rVV10 with PAW at 450 eV, in the DFT code. The learned potential PET-MAD searched for the face's reconstruction and the film's placing, and DFT relaxed the lowest that it found, with the ceramic's lower half held and the film's outer layers rigid. There is no dipole correction. Each material's crystal and surface energy, and an insulator's band edges, were calculated once beforehand, and aren't among this design's timed runs.", "check_against_measurements": {"summary": "The work of adhesion was compared with published wetting, mostly read at second hand (Harding 1970, Ogino 1973, Li 1992, Gladkikh 2015, and others). Nearly all is of liquid drops, whose works were divided by 0.78, the median ratio of the liquids' measured tensions to the calculated surface energies. On 46 pairs, changes were 0.73 J/m² off, against 0.84 for predicting none, but changes of substrate alone were no better than predicting none, and Fe, Co and Ni on silica came out about 1 J/m² too low. So the least change is supported only for a change of metal. A single contact angle, fitted to all pairs, does better, at 0.60. Pairs that reacted in the laboratory were left out, though some are allowed here, such as Ti on MgO. The angle was not scored, and the height and the barrier are unchecked. Three pairs that were found later, on Y₂O₃ and BaTiO₃, were missed by 0.4 to 0.6 J/m², and leave those figures nearly as they are. Only 16 of the listed crystals were compared, so the rest are unchecked, as are films of Sb, Bi and compounds.", "properties": {"work of adhesion": {"bar": "missed, with an error in a change of 0.73 J/m² where at most 0.45 was allowed, and 73% of signs right where 80% were needed", "least_change_taken_as_resolved": "0.8 J/m²"}}, "failed": {"a work of adhesion's change between two substrates": "an error in a change of 0.68 J/m², against a bar of 0.45 and 0.60 for predicting no change"}}, "work_of_adhesion_J_per_m2": 1.54, "work_to_part_J_per_m2": 1.54, "work_to_part_before_sides_relax_J_per_m2": 2.03, "work_to_part_by_PET_MAD_J_per_m2": 1.12, "given_back_as_sides_relax_J_per_m2": {"film": 0.08, "ceramic": 0.42}, "contact_angle_degrees": 125, "metal_surface_energy_J_per_m2": 3.64, "ceramic_surface_energy_mean_of_both_faces_J_per_m2": 1.48, "first_layer_above_highest_ceramic_atom_angstrom": 2.07, "first_layer_to_nearest_ceramic_atom": {"Os–O": {"least_angstrom": 2.08, "mean_angstrom": 2.66, "film_atoms": 7, "film_atoms_near_the_least": 3, "near_means_within_angstrom": 0.35}, "Os–Zr": {"least_angstrom": 2.8, "mean_angstrom": 3.27, "film_atoms": 7, "film_atoms_near_the_least": 1, "near_means_within_angstrom": 0.35}}, "in_the_top_angstrom_of_a_cell_of_the_bare_face": "2 O and 2 Zr", "area_angstrom2": 45.4, "film_principal_strains": [0.0104, -0.0051], "angle_as_laid_between_film_shortest_in_plane_bond_and_face_shortest_repeat_degrees": 19.4, "k_mesh": [4, 4, 1], "electron_barrier_with_HSE06_edges_eV": 2.13, "ceramic_HSE06_gap_on_its_mesh_eV": 5.71, "barrier_range_over_the_middle_atoms_eV": 0.64, "barrier_definition": "The bulk's HSE06 conduction edge, lined up on the electrostatic potential at the slab's middle atoms, less the slab's r²SCAN+rVV10 Fermi level. The range is the span of those atoms' line-ups. That span is between single sites of a thin, relaxed slab, and isn't the mean's error. In 173 test designs the innermost atoms alone moved the mean by at most about 0.25 eV.", "bulk_HSE06_and_r2SCAN_edges_seconds_on_16_CPUs": 43, "structure_relaxed_by_PET_MAD": {"cell_angstrom": [[0.0, -7.187, 0.0], [6.321, -3.593, 0.0], [0.0, 0.0, 27.261]], "elements": ["O", "O", "O", "O", "Zr", "Zr", "Zr", "Zr", "O", "O", "O", "O", "O", "O", "O", "O", "Zr", "Zr", "Zr", "Zr", "O", "O", "O", "O", "O", "O", "O", "O", "Zr", "Zr", "Zr", "Zr", "O", "O", "O", "O", "Os", "Os", "Os", "Os", "Os", "Os", "Os", "Os", "Os", "Os", "Os", "Os", "Os", "Os", "Os", "Os", "Os", "Os", "Os", "Os", "Os", "Os", "Os", "Os", "Os", "Os", "Os", "Os"], "positions_angstrom": [[5.3, -5.202, 5.5], [5.3, -8.796, 5.5], [1.806, -7.143, 5.751], [1.806, -3.549, 5.751], [0.832, -5.314, 6.36], [0.832, -1.721, 6.36], [4.074, -7.261, 6.455], [4.074, -3.668, 6.455], [3.239, -5.397, 7.049], [3.239, -8.99, 7.049], [5.955, -7.078, 7.276], [5.955, -3.484, 7.276], [1.065, -5.293, 8.438], [1.065, -1.7, 8.438], [3.822, -7.187, 8.737], [3.822, -3.594, 8.737], [2.968, -5.39, 9.327], [2.968, -1.797, 9.327], [6.129, -7.187, 9.327], [6.129, -3.594, 9.327], [5.234, -5.379, 9.749], [5.292, -8.98, 10.072], [1.689, -7.034, 10.242], [1.685, -3.58, 10.238], [3.234, -5.272, 11.538], [3.066, -8.912, 11.36], [5.809, -7.05, 11.755], [5.871, -3.717, 11.772], [5.0, -5.396, 12.586], [5.037, -8.976, 12.273], [1.812, -7.187, 12.287], [1.898, -3.566, 12.277], [0.908, -5.355, 12.678], [1.076, -1.841, 13.111], [3.622, -7.316, 13.253], [3.765, -3.199, 13.247], [0.311, -6.799, 15.342], [1.19, -9.378, 15.247], [3.957, -9.961, 15.276], [2.112, -11.988, 15.349], [4.857, -12.474, 15.365], [3.099, -14.491, 15.277], [-0.552, -11.457, 15.352], [5.147, -10.914, 17.436], [-0.246, -9.894, 17.438], [2.44, -10.404, 17.384], [0.634, -12.466, 17.44], [3.336, -12.99, 17.439], [1.548, -7.854, 17.39], [4.239, -15.55, 17.4], [0.334, -6.82, 19.606], [1.237, -9.387, 19.606], [3.946, -9.9, 19.606], [2.14, -11.954, 19.606], [4.849, -12.467, 19.606], [3.043, -14.52, 19.606], [-0.569, -11.44, 19.606], [5.15, -10.927, 21.761], [-0.268, -9.9, 21.761], [2.441, -10.414, 21.761], [0.635, -12.467, 21.761], [3.344, -12.98, 21.761], [1.538, -7.847, 21.761], [4.247, -15.547, 21.761]]}, "structure_relaxed_by_DFT": {"cell_angstrom": [[0.0, -7.187, 0.0], [6.321, -3.593, 0.0], [0.0, 0.0, 27.261]], "elements": ["O", "O", "O", "O", "Zr", "Zr", "Zr", "Zr", "O", "O", "O", "O", "O", "O", "O", "O", "Zr", "Zr", "Zr", "Zr", "O", "O", "O", "O", "O", "O", "O", "O", "Zr", "Zr", "Zr", "Zr", "O", "O", "O", "O", "Os", "Os", "Os", "Os", "Os", "Os", "Os", "Os", "Os", "Os", "Os", "Os", "Os", "Os", "Os", "Os", "Os", "Os", "Os", "Os", "Os", "Os", "Os", "Os", "Os", "Os", "Os", "Os"], "positions_angstrom": [[5.3, -5.202, 5.5], [5.3, -8.796, 5.5], [1.806, -7.143, 5.751], [1.806, -3.549, 5.751], [0.832, -5.314, 6.36], [0.832, -1.721, 6.36], [4.074, -7.261, 6.455], [4.074, -3.668, 6.455], [3.239, -5.397, 7.049], [3.239, -8.99, 7.049], [5.955, -7.078, 7.276], [5.955, -3.484, 7.276], [1.065, -5.293, 8.438], [1.065, -1.7, 8.438], [3.822, -7.187, 8.737], [3.822, -3.594, 8.737], [2.968, -5.39, 9.327], [2.968, -1.797, 9.327], [6.129, -7.187, 9.327], [6.129, -3.594, 9.327], [5.239, -5.378, 9.766], [5.29, -8.979, 10.036], [1.692, -7.057, 10.216], [1.69, -3.566, 10.215], [3.237, -5.279, 11.506], [3.086, -8.911, 11.347], [5.823, -7.068, 11.741], [5.872, -3.696, 11.77], [5.011, -5.402, 12.562], [5.032, -8.976, 12.271], [1.824, -7.192, 12.263], [1.899, -3.573, 12.254], [0.959, -5.359, 12.685], [1.081, -1.846, 13.09], [3.61, -7.328, 13.239], [3.744, -3.184, 13.238], [0.305, -6.816, 15.337], [1.17, -9.407, 15.24], [3.971, -9.985, 15.271], [2.093, -12.004, 15.333], [4.861, -12.499, 15.358], [3.093, -14.496, 15.272], [-0.563, -11.488, 15.339], [5.151, -10.945, 17.418], [-0.274, -9.922, 17.424], [2.43, -10.427, 17.373], [0.622, -12.484, 17.407], [3.334, -12.995, 17.418], [1.538, -7.869, 17.387], [4.237, -15.57, 17.393], [0.326, -6.841, 19.544], [1.229, -9.408, 19.544], [3.938, -9.921, 19.544], [2.132, -11.974, 19.544], [4.841, -12.488, 19.544], [3.035, -14.541, 19.544], [-0.577, -11.461, 19.544], [5.142, -10.948, 21.7], [-0.276, -9.921, 21.7], [2.433, -10.434, 21.7], [0.627, -12.488, 21.7], [3.336, -13.001, 21.7], [1.53, -7.868, 21.7], [4.239, -15.568, 21.7]]}, "run_times": ["search of a film's placings with PET-MAD (64 atoms): 87 s on 16 vCPUs (AMD EPYC).", "r²SCAN+rVV10 relaxation of a slab, 5 runs (28 to 64 atoms): 42 to 123 s each on 16 vCPUs (AMD EPYC, Intel Xeon).", "r²SCAN+rVV10 levels of a slab (64 atoms): 29 s on 16 vCPUs (AMD EPYC)."]}